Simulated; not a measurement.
{"formula": "Pt3Zn", "space_group": "Pm-3m", "property": "relaxed structure and formation energy", "method": {"name": "r²SCAN", "program": "our DFT code", "known_error": "On alloys and other crystals with few anions or none in our tests, it missed measured formation enthalpies by 0.05 eV per atom and volumes by 1.5% on average."}, "notes": ["A learned potential took the relaxation's first steps, and DFT finished it. No distortion of lower symmetry was looked for, except any that an order of spins or orbitals brings, so the crystal may be unstable against one.", "The values with spin–orbit coupling rest on a further run, with no atom moved. All the others leave it out. In our tests on six compounds, our DFT code and VASP differed by 0.01 eV per atom on average in the coupling's effect on the formation energy.", "The hull is built from a list of measured and predicted phases of these elements, in the same method. Most of those were relaxed by a learned potential and then loosely by DFT, which in a few left the potential's cell as it was.", "In our tests the cohesive energies of 22 transition metals missed by 0.4 eV per atom on average, and a compound carries its elements' errors in proportion.", "The states at the Fermi level are averaged over about 0.1 eV.", "The formation energy is relative to fcc Pt and hcp Zn."], "caution": "Some of these results are doubtful; see the notes after them.", "structure": {"cell": {"a": 3.895}, "sites": [["Pt", "3c", 0, 0.5, 0.5], ["Zn", "1a", 0, 0, 0]], "relaxed_in": "r²SCAN", "before_relaxation": {"source": "a measured one from the Crystallography Open Database", "space_group": "Pm-3m", "cell": {"a": 3.893}, "sites": [["Pt", "3c", 0, 0.5, 0.5], ["Zn", "1a", 0, 0, 0]]}}, "values": {"formation_energy_eV_per_atom": -0.364, "energy_above_hull_meV_per_atom": 0, "cohesive_energy_eV_per_atom": 4.99, "band_gap_eV": 0.0, "states_at_fermi_level_per_eV_per_atom": 0.91, "unenhanced_sommerfeld_coefficient_mJ_per_K2_per_mol_of_atoms": 2.14, "density_g_per_cm3": 18.29, "volume_Å3_per_atom": 14.77, "magnetic_order": "none", "formation_energy_with_spin_orbit_eV_per_atom": -0.339, "band_gap_with_spin_orbit_eV": 0.0, "states_at_fermi_level_with_spin_orbit_per_eV_per_atom": 0.99, "dimensions_of_bonding": 3, "is_polar": false, "nearest_neighbours_Å": {"Pt–Pt": 2.75, "Pt–Zn": 2.75}, "neighbours": {"Pt": "8 Pt at 2.75 Å and 4 Zn at 2.75 Å [cuboctahedron]", "Zn": "12 Pt at 2.75 Å [cuboctahedron]"}, "shortest_distances_of_other_pairs_Å": {"Zn–Zn": 3.89}, "lowest_mixture_of_other_formulas": [{"formula": "Pt5Zn", "space_group": "Cmmm", "share_of_atoms": 0.6, "formation_energy_eV_per_atom": -0.267, "structure_is_from": "Alexandria"}, {"formula": "Pt5Zn3", "space_group": "Cmmm", "share_of_atoms": 0.4, "formation_energy_eV_per_atom": -0.498, "structure_is_from": "Alexandria"}], "energy_above_that_mixture_meV_per_atom": -5}, "measured": ["Measured at an unlisted temperature: a = 3.893 Å (Monatshefte für Chemie 83, 221, 1952; COD 1522607). The relaxed volume is 0.1% larger.", "Measured: volume 14.75 Å³/atom (diffraction)."], "notes_on_the_results": {"notes": ["Another structure of this formula, one built by analogy with a form of Pt₃Cd, in space group Cmmm, lies 1 meV per atom below the crystal, which counts as a tie, and has nearly the same volume.", "The relaxed crystal is itself among the listed phases, one from the Materials Project, and the Materials Project or the COD lists a sample in its space group.", "No lower state came from starting with parallel or opposed spins."]}, "run_times": {"relaxation_and_ground_state": ["Our DFT code, r²SCAN single point, 11 runs: from 2 s (4 atoms, 9×9×9 k-mesh, light settings) to 48 s (8 atoms, 432 k-points, spin-polarised, light settings) on 4 vCPUs, summing to 2.7 min.", "Our DFT code, r²SCAN relaxation, 2 runs (4 atoms, 4 steps): 6 s (686 k-points) and 33 s (3,456 k-points) on 4 vCPUs.", "Our DFT code, r²SCAN single point with band energies (4 atoms, 686 k-points, bands at 140 k-points): 7 s on 4 vCPUs (Intel Xeon).", "Our DFT code, r²SCAN single point with density of states (4 atoms, 2,916 k-points): 5 s on 4 vCPUs (AMD EPYC).", "Our DFT code, r²SCAN+SOC single point with density of states (4 atoms, 2,916 k-points): 17 s on 16 vCPUs (AMD EPYC).", "Together these used 19 vCPU-minutes."]}}